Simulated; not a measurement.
{"material": "amorphous SiO₂/largely crystalline HfO₂ with an oxide layer of 75% B and 25% Li", "family": "dipole layers between amorphous silica and largely crystalline hafnia", "design": {"dopant": "Li", "codopant": "B", "share": 75}, "added_cations_1e14_per_cm2": {"B": 5.44, "Li": 1.81}, "method": "Learned potentials made this structure. NEP89 quenched the two films, and PET-MAD relaxed them, and then, with every mass set to 25 u, melted the middle of the stack at 5000 K, held it at 3200 K for 4.5 ps, cooled it to 1400 K in 9 ps and then to 100 K, and relaxed it. r²SCAN at 500 eV (PAW, Γ point, dipole correction) then relaxed it for up to 12 steps, towards 0.12 eV/Å. Atoms tagged 0 stayed where the potentials put them, and those tagged 2 moved as one body. The undoped stacks' and crystalline oxides' values were calculated beforehand in the DFT code, with the same PAW files. A threshold shift is the vacuum step of a blank, which is the same stack with a layer of HfO₂, less this stack's.", "check_against_measurements": "This method missed its check: for six elements, differences between mean shifts were 0.32 V off, where 0.25 was allowed and predicting no change gives 0.44. That supports a large change's direction, and not its size. The other quantities are unchecked. No measured shift was compared for B. No measured shift was compared for Li.", "limits": "There is no silicon channel, gate metal or fixed charge, and the layer was put at the interface by hand. The potentials have no explicit long-range electrostatics. PET-MAD's energies favour large dipoles more than r²SCAN's do, so it probably exaggerates differences between layers. The slab's free faces can set its gap. The melt's height is fixed by an assumed volume for each oxide, which the added thickness mostly repeats.", "note": "This is one small glass. Its step scatters from glass to glass by 0.6 to 1.2 V, depending on the layer, so only the mean of many is a prediction. A state's shares are as the DFT code divides it among the atoms, and another division would give other shares.", "zero_of_the_shifts": "The blank only adds HfO₂ to HfO₂, which should shift nothing, yet its vacuum step lies 0.26 ± 0.05 V from that of the stack with no layer, for an unknown cause. So the zero of these shifts is unsure by about that much, and those from the blank were mostly more negative than the measured ones.", "threshold_shift_of_all_cells_V": {"mean": -0.619, "standard_error": 0.096, "cells": 128, "mean_from_the_stack_with_no_layer": -0.355}, "r2SCAN": {"vacuum_step_hafnia_less_silica_eV": 1.639, "slab_gap_eV": 2.367, "highest_filled_state_shares": {"O": 0.95, "Si": 0.0, "Hf": 0.05, "B": 0.0, "Li": 0.0}, "lowest_empty_state_shares": {"O": 0.64, "Si": 0.36, "Hf": 0.0, "B": 0.0, "Li": 0.0}, "threshold_shift_V": -3.1, "largest_force_left_eV_per_angstrom": 0.141, "dopants": {"B": {"effective_coordination_number": 2.95, "oxygen_bond_angstrom": 1.37, "share_of_its_oxygens_on_Si": 0.25, "share_of_its_oxygens_on_Hf": 0.62}, "Li": {"effective_coordination_number": 3.2, "oxygen_bond_angstrom": 2.006, "share_of_its_oxygens_on_Si": 0.33, "share_of_its_oxygens_on_Hf": 0.83}}, "Si_O_Si_bridges": 42, "oxygens_on_one_Si": 11, "O_O_bonds": 0}, "structure_from_the_learned_potentials": {"cell_angstrom": [10.5, 10.5, 28.0], "elements": "O Si O O O O O O O O O O O Si Si Si O O Si Si O O O O Si Si O Si Si O Si O Si O O O O Si O Si Si O O O Si O O O O O Si O O O O O O O Si O Si O Si O O Si Si Si Si O O O Hf O O Hf Hf O O O O O O O O O O O O Hf O O O Hf O Hf O O O O O O Hf O Hf O O Hf Hf Hf O O Hf O O O Hf Hf O O O O Hf O Hf Hf O Hf O Hf O Hf O O Hf Hf O O O Hf O O O Hf O B B O O O B Li O O Li O O B O B O B", "tags": "011001110001000011001101111100011001001110000010100101100001111000110011111211222221112122211112112122211122112122221122112121221122211222111212111111111111111111", "positions_angstrom": [[9.02, 7.674, 5.9], [7.693, 8.012, 12.081], [2.695, 6.981, 10.695], [6.569, 7.898, 8.51], [5.704, 0.952, 7.551], [3.118, 8.919, 12.384], [7.093, 6.528, 12.192], [2.607, 2.021, 9.063], [7.184, 9.766, 5.962], [5.627, 4.313, 5.334], [6.888, 3.154, 7.218], [0.962, 3.066, 11.32], [9.786, 10.264, 5.859], [10.114, 6.482, 6.238], [3.222, 9.884, 6.18], [6.782, 3.162, 5.59], [8.615, 7.986, 13.446], [1.951, 6.667, 13.238], [4.653, 4.762, 6.599], [9.652, 3.538, 5.874], [5.591, 6.011, 10.168], [0.251, 5.535, 12.002], [3.261, 10.345, 7.732], [5.142, 2.727, 9.546], [5.712, 5.826, 11.778], [2.348, 6.042, 9.47], [2.251, 10.205, 10.224], [8.899, 6.778, 14.709], [9.175, 4.836, 8.496], [6.327, 1.685, 5.1], [5.993, 0.391, 6.027], [6.856, 10.195, 9.792], [3.092, 10.39, 11.674], [0.166, 2.249, 5.733], [3.303, 5.57, 6.175], [7.587, 6.721, 15.699], [5.41, 5.811, 7.565], [2.508, 6.942, 6.592], [4.659, 0.272, 11.301], [8.051, 1.604, 13.19], [7.674, 8.908, 9.218], [2.224, 7.022, 8.184], [3.272, 8.268, 6.099], [9.987, 6.098, 7.83], [8.67, 9.215, 6.39], [1.891, 0.118, 5.558], [8.35, 8.215, 10.567], [4.352, 3.371, 7.436], [7.128, 1.274, 11.859], [10.084, 5.055, 5.427], [0.534, 0.724, 6.262], [9.39, 4.212, 9.988], [1.067, 7.062, 5.88], [2.365, 0.99, 12.581], [8.018, 0.284, 14.082], [8.748, 9.251, 8.012], [8.274, 3.358, 5.018], [9.363, 3.619, 7.457], [5.638, 2.512, 8.024], [3.415, 4.766, 9.351], [6.27, 0.016, 11.301], [4.483, 6.579, 12.502], [0.261, 4.399, 10.826], [4.597, 10.316, 5.46], [0.81, 0.624, 7.891], [6.348, 6.304, 8.765], [3.616, 3.219, 9.138], [3.057, 7.314, 12.243], [2.168, 0.381, 8.781], [7.698, 5.417, 8.76], [6.56, 9.166, 12.182], [1.052, 5.157, 9.613], [1.945, 4.467, 18.77], [7.624, 0.777, 18.781], [0.274, 8.802, 19.439], [2.009, 0.826, 22.549], [2.026, 8.031, 18.695], [8.976, 7.529, 18.143], [3.758, 7.225, 22.981], [3.758, 10.032, 22.922], [7.256, 10.034, 22.929], [7.26, 1.975, 22.98], [3.758, 4.782, 22.927], [1.61, 9.378, 17.317], [7.242, 3.444, 19.326], [3.84, 3.723, 19.3], [8.998, 4.829, 20.973], [7.117, 6.077, 18.972], [9.007, 7.55, 21.165], [9.007, 0.828, 22.552], [5.507, 10.077, 20.968], [0.042, 3.64, 19.323], [1.861, 2.633, 17.592], [5.641, 10.209, 18.833], [0.328, 0.185, 15.108], [2.008, 6.077, 22.554], [10.127, 7.633, 15.288], [7.177, 8.827, 19.322], [8.997, 10.078, 20.967], [3.324, 0.588, 16.335], [7.256, 4.784, 22.935], [5.507, 4.828, 20.972], [5.509, 0.827, 22.553], [5.441, 4.22, 14.585], [5.67, 4.643, 18.838], [3.786, 8.935, 19.318], [3.758, 1.973, 22.979], [0.259, 3.413, 21.453], [9.269, 9.57, 15.072], [8.837, 2.363, 18.375], [2.006, 4.824, 20.971], [8.972, 4.64, 17.456], [3.76, 8.662, 21.45], [2.009, 2.298, 21.162], [5.508, 7.55, 21.168], [2.006, 10.073, 20.966], [6.982, 7.558, 17.507], [9.281, 5.784, 19.036], [0.256, 10.032, 22.919], [0.259, 7.225, 22.979], [4.943, 1.334, 17.901], [8.361, 9.466, 16.763], [0.259, 8.662, 21.449], [10.206, 0.832, 18.157], [7.258, 3.418, 21.456], [1.307, 0.728, 16.763], [7.26, 7.226, 22.982], [3.759, 3.414, 21.453], [0.772, 6.216, 18.81], [8.096, 4.135, 15.801], [0.26, 1.973, 22.978], [9.007, 6.079, 22.556], [5.51, 2.3, 21.167], [9.571, 2.109, 13.04], [9.058, 9.641, 18.705], [5.509, 6.078, 22.557], [9.008, 2.302, 21.165], [0.257, 4.783, 22.924], [5.605, 9.022, 17.259], [1.042, 2.386, 13.263], [8.651, 2.38, 16.386], [2.008, 7.547, 21.164], [1.617, 4.331, 13.541], [7.258, 8.667, 21.453], [3.083, 7.363, 16.833], [6.143, 3.776, 13.506], [4.208, 1.512, 16.786], [1.823, 4.711, 16.623], [3.335, 6.166, 18.786], [5.886, 4.274, 12.26], [5.305, 3.572, 15.827], [3.698, 9.198, 16.582], [1.346, 2.578, 15.348], [6.225, 3.912, 16.784], [1.62, 6.49, 15.765], [5.201, 6.222, 17.376], [4.342, 2.659, 15.968], [1.702, 3.374, 16.409], [9.121, 5.213, 14.404], [3.899, 6.586, 17.589], [7.207, 2.928, 13.84], [1.254, 5.469, 12.961]]}, "structure_after_r2SCAN": {"cell_angstrom": [10.5, 10.5, 28.0], "elements": "O Si O O O O O O O O O O O Si Si Si O O Si Si O O O O Si Si O Si Si O Si O Si O O O O Si O Si Si O O O Si O O O O O Si O O O O O O O Si O Si O Si O O Si Si Si Si O O O Hf O O Hf Hf O O O O O O O O O O O O Hf O O O Hf O Hf O O O O O O Hf O Hf O O Hf Hf Hf O O Hf O O O Hf Hf O O O O Hf O Hf Hf O Hf O Hf O Hf O O Hf Hf O O O Hf O O O Hf O B B O O O B Li O O Li O O B O B O B", "tags": "011001110001000011001101111100011001001110000010100101100001111000110011111211222221112122211112112122211122112122221122112121221122211222111212111111111111111111", "positions_angstrom": [[9.02, 7.674, 5.9], [7.728, 8.107, 12.018], [2.667, 6.972, 10.688], [6.569, 7.898, 8.51], [5.704, 0.952, 7.551], [3.107, 8.936, 12.356], [7.105, 6.632, 12.171], [2.645, 2.005, 9.027], [7.184, 9.766, 5.962], [5.627, 4.313, 5.334], [6.888, 3.154, 7.218], [1.05, 2.966, 11.158], [9.786, 10.264, 5.859], [10.114, 6.482, 6.238], [3.222, 9.884, 6.18], [6.782, 3.162, 5.59], [8.784, 8.172, 13.244], [1.954, 6.658, 13.206], [4.653, 4.762, 6.599], [9.652, 3.538, 5.874], [5.57, 6.081, 10.148], [0.33, 5.426, 11.961], [3.261, 10.345, 7.732], [5.162, 2.736, 9.547], [5.73, 5.918, 11.753], [2.329, 6.028, 9.471], [2.238, 10.193, 10.209], [9.076, 7.081, 14.544], [9.175, 4.836, 8.496], [6.327, 1.685, 5.1], [5.993, 0.391, 6.027], [6.814, 10.211, 9.694], [3.106, 10.402, 11.64], [0.166, 2.249, 5.733], [3.303, 5.57, 6.175], [7.761, 7.129, 15.512], [5.41, 5.811, 7.565], [2.508, 6.942, 6.592], [4.653, 0.282, 11.212], [8.125, 1.717, 12.944], [7.656, 8.925, 9.19], [2.224, 7.022, 8.184], [3.272, 8.268, 6.099], [9.987, 6.098, 7.83], [8.67, 9.215, 6.39], [1.891, 0.118, 5.558], [8.372, 8.264, 10.504], [4.352, 3.371, 7.436], [7.15, 1.332, 11.658], [10.084, 5.055, 5.427], [0.534, 0.724, 6.262], [9.395, 4.198, 9.973], [1.067, 7.062, 5.88], [2.423, 1.018, 12.534], [8.228, 0.365, 13.777], [8.748, 9.251, 8.012], [8.274, 3.358, 5.018], [9.363, 3.619, 7.457], [5.638, 2.512, 8.024], [3.426, 4.765, 9.377], [6.266, 0.06, 11.207], [4.496, 6.645, 12.476], [0.304, 4.305, 10.774], [4.597, 10.316, 5.46], [0.81, 0.624, 7.891], [6.348, 6.304, 8.765], [3.62, 3.214, 9.2], [3.05, 7.331, 12.23], [2.168, 0.381, 8.781], [7.698, 5.417, 8.76], [6.563, 9.228, 12.1], [1.048, 5.113, 9.539], [2.053, 5.019, 18.519], [7.708, 1.311, 18.526], [0.394, 9.377, 19.177], [2.116, 1.411, 22.284], [2.094, 8.591, 18.381], [9.097, 8.067, 17.886], [3.865, 7.81, 22.716], [3.865, 10.617, 22.657], [7.364, 10.619, 22.664], [7.367, 2.56, 22.715], [3.866, 5.368, 22.662], [1.447, 9.836, 16.931], [7.324, 4.02, 19.087], [3.94, 4.298, 19.038], [9.106, 5.414, 20.708], [7.236, 6.64, 18.726], [9.114, 8.136, 20.901], [9.115, 1.414, 22.287], [5.614, 10.662, 20.703], [0.159, 4.231, 19.052], [2.021, 3.139, 17.356], [5.731, 10.756, 18.559], [0.507, 0.72, 14.68], [2.116, 6.662, 22.289], [10.341, 7.927, 15.074], [7.28, 9.378, 19.037], [9.104, 10.663, 20.702], [3.352, 1.066, 16.061], [7.363, 5.37, 22.67], [5.614, 5.414, 20.707], [5.617, 1.412, 22.288], [5.92, 4.615, 14.458], [5.745, 5.247, 18.614], [3.86, 9.518, 18.993], [3.865, 2.558, 22.714], [0.366, 3.998, 21.189], [9.583, 9.877, 14.85], [8.885, 2.909, 18.17], [2.113, 5.41, 20.706], [8.996, 5.117, 17.238], [3.867, 9.248, 21.186], [2.116, 2.883, 20.897], [5.616, 8.135, 20.903], [2.113, 10.658, 20.701], [7.107, 8.096, 17.274], [9.389, 6.313, 18.777], [0.363, 10.618, 22.654], [0.366, 7.81, 22.714], [4.997, 1.839, 17.586], [8.606, 9.999, 16.463], [0.366, 9.247, 21.184], [10.295, 1.41, 17.908], [7.366, 4.003, 21.191], [1.357, 1.249, 16.534], [7.367, 7.812, 22.717], [3.866, 3.999, 21.188], [0.88, 6.78, 18.506], [8.064, 4.598, 15.628], [0.367, 2.559, 22.713], [9.114, 6.664, 22.292], [5.618, 2.886, 20.902], [9.592, 2.331, 12.739], [9.18, 10.186, 18.45], [5.616, 6.663, 22.292], [9.116, 2.887, 20.9], [0.364, 5.368, 22.66], [5.768, 9.591, 16.956], [1.066, 2.389, 13.207], [8.576, 2.848, 16.195], [2.115, 8.132, 20.899], [1.968, 4.262, 13.235], [7.365, 9.252, 21.188], [3.196, 7.95, 16.519], [6.316, 3.905, 13.333], [4.272, 1.986, 16.47], [1.839, 5.209, 16.346], [3.434, 6.736, 18.471], [5.904, 4.338, 12.11], [5.437, 3.999, 15.646], [3.979, 9.697, 16.187], [1.169, 3.048, 15.225], [6.177, 4.387, 16.706], [1.634, 6.993, 15.547], [5.317, 6.82, 17.096], [4.478, 3.072, 15.573], [1.7, 3.87, 16.205], [9.235, 5.513, 14.241], [4.01, 7.177, 17.289], [7.233, 2.95, 13.617], [1.404, 5.391, 12.849]]}, "run_times": ["melt and quench of 2 cells with the learned potential PET-MAD, 64 runs (162 atoms): 2,270 to 5,914 s each on 4 vCPUs (AMD EPYC, Intel Xeon).", "r²SCAN relaxation, 128 runs (162 atoms): 100 to 643 s each on 16 vCPUs (AMD EPYC, Intel Xeon).", "HSE06 single point, 4 runs (162 atoms): 391 to 588 s each on 16 vCPUs (AMD EPYC)."]}